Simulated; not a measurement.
{"formula": "La2Co2SnSi", "space_group": "P4mm", "property": "magnetic moments under pressure", "method": {"name": "r²SCAN, from cells of slightly less and more volume with the shape and atoms relaxed, at 0 K", "program": "dft", "known_error": "In our tests of r²SCAN on three strongly magnetic metals, the net moment's fall with pressure was within 12% of the measured one in two of them, but three times too small in YFe₂, and in 29 crystals whose d ln m/d ln V was 1 or more, another meta-GGA found no magnetic order in half, and typically differed by a factor of two in the rest."}, "notes": ["The values leave out spin–orbit coupling.", "The remaining notes are on the crystal's structure and ground state.", "r²SCAN puts the magnetic metals Cr, Fe and Co too low in energy beside many of their compounds, so one that has been made can seem unstable, most of all where that element is among its competing phases.", "r²SCAN can give a metal moments that are too large, or that the real one lacks, and can choose the wrong order."], "caution": "The crystal's structure or ground state is in some doubt; see the notes after the results.", "values": {"log_moment_slope_with_log_volume": 1.26, "hydrostatic_bulk_modulus_GPa": 59.7}, "structure": {"cell": {"a": 4.429, "c": 6.869}, "sites": [["La", "1a", 0, 0, 0], ["La", "1b", 0.5, 0.5, 0.3932], ["Co", "2c", 0.5, 0, 0.7202], ["Sn", "1a", 0, 0, 0.5084], ["Si", "1b", 0.5, 0.5, 0.8668]], "relaxed_in": "r²SCAN", "starting_structure": "a calculated one from the Open Quantum Materials Database"}, "ground_state": {"method": "r²SCAN", "program": "dft", "energy_above_hull_meV_per_atom": 133, "magnetic_order": "ferromagnetic", "kind_of_order_is_decided_in_this_method": false}, "notes_on_the_results": {"notes": ["With 2% less and more volume (steps of 0.02 in ln V), and the shape and atoms relaxed, in the same magnetic order, the pressure changes by +1.25 and −1.14 GPa, which is a bulk modulus of 59.7 GPa. Each 1% of volume changes a by 0.30% and c by 0.40%.", "The integral of the spin density's size, which is 0.61 μB per atom, changes by −2.70% when squeezed and by +2.32% when stretched, so d ln m/d ln V is 1.26. The net moment changes by −0.080 and +0.062 μB per formula unit.", "The remaining notes are on the crystal's structure and ground state.", "The magnetic order is undecided, since the lowest states are too close to rank with confidence."]}, "run_times": {"this_property": ["r²SCAN relaxation in a fixed cell, 7 runs (6 atoms, 640 k-points, spin-polarised): from 22 s (3 steps) to 50 s (4 steps) on 16 vCPUs (Intel Xeon), summing to 4.2 min."]}}